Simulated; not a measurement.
{"formula": "AgCuCdSiS4", "space_group": "I-4", "property": "large polarons", "method": {"name": "r²SCAN, by Fröhlich's model and Feynman's solution of it, from the band masses, the Born charges and the vibrations at Γ", "program": "dft", "known_error": "In our tests on six simple semiconductors and halides, the electrons' coupling lay within 20% of the value that follows from measurements in five (listed by Devreese, arXiv:cond-mat/0004497) and was half of it in CuCl (whose measured phonon we took from memory), and holes, edges of d or f bands and compounds of Pb, Bi or Po weren't tested."}, "notes": ["Masses are in electron masses, at the polar phonons' energy from each band edge, and α is the Fröhlich coupling. The model leaves out short-range forces, which can trap a carrier whatever its α.", "Here k is in the reciprocal vectors of the cell that is given.", "The remaining notes are on the crystal's structure and ground state.", "r²SCAN puts Cu's and Ag's filled d levels too high, so such a compound's gap is typically 0.6 to 1.1 eV too narrow, and can close."], "caution": "Some of these results are doubtful; see the notes after them.", "structure": {"cell": {"a": 5.555, "c": 10.663}, "sites": [["Ag", "2a", 0, 0, 0], ["Cu", "2b", 0, 0, 0.5], ["Cd", "2c", 0, 0.5, 0.25], ["Si", "2d", 0, 0.5, 0.75], ["S", "8g", 0.1992, 0.2644, 0.6291]], "relaxed_in": "r²SCAN", "starting_structure": "a calculated one from the Open Quantum Materials Database"}, "values": {"electron_frohlich_coupling": 0.499, "electron_polaron_binding_meV": 16, "electron_polaron_mass_m_e": 0.23, "hole_frohlich_coupling": 1.05, "hole_polaron_binding_meV": 33, "hole_polaron_mass_m_e": 1.3, "mean_longitudinal_polar_phonon_meV": 31}, "ground_state": {"method": "r²SCAN", "program": "dft", "energy_above_hull_meV_per_atom": 11, "magnetic_order": "none"}, "notes_on_the_results": {"notes": ["ε∞ is 6.46 and ε₀ is 9.46, and 1/ε∞ − 1/ε₀, as a mean over directions, is 0.0490. The longitudinal polar modes that screen most lie between 12 and 64 meV. One mean stands for them only roughly.", "Electrons, at Γ: the conductivity mass is 0.21, and α uses ⟨√m⟩² = 0.21. Summed over the polar modes, α is 0.50, and with a mean phonon of 31 meV the length √(ħ/2mω) is 24.0 Å. The polaron is bound by 15.7 meV, and its mass is 0.23.", "Holes, at Γ: the conductivity mass is 1.0, and α uses ⟨√m⟩² = 0.93, over 2 bands. Summed over the polar modes, α is 1.05, and with a mean phonon of 31 meV the length √(ħ/2mω) is 11.5 Å. The polaron is bound by 33.2 meV, and its mass is 1.3. By direction and band, the masses run from about 0.29 to 3.4 or more, so one mass stands for them only roughly. Another valley at the zone-boundary point k = (0.5, 0.5, 0), 0.05 eV further from the gap, is left out.", "With so narrow a calculated gap, ε∞ and a light band's mass can be far off, and the polarons' values with them."]}, "run_times": {"this_property": ["r²SCAN DFPT Γ-point phonons, permittivity and Born charges with their ground state (8 atoms, 128 k-points, 128-point k-mesh for the density and further k-points of its own for the field's response): 43 s on 16 vCPUs (AMD EPYC).", "r²SCAN single point with band energies, 4 runs (8 atoms, 4×4×4 k-mesh): from 8 s (bands at 5 k-points) to 11 s (bands at 49 k-points) on 4 vCPUs (AMD EPYC), summing to 36 s.", "Together these used 14 vCPU-minutes."]}}